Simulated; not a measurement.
{"formula": "ScZrPd2Zn2", "space_group": "P-3m1", "property": "electric field gradients and quadrupole couplings", "method": {"name": "r²SCAN", "program": "our DFT code", "known_error": "In our tests on 74 crystals, 83 quadrupole couplings of various elements lay typically 10% from the measured ones, and within 25% four times in five, though small ones can be far off."}, "notes": ["The gradients are for atoms at rest. Vzz is the tensor's principal value of largest size. A coupling is the size of eQVzz/h, for the isotope's tabulated quadrupole moment Q (Stone, IAEA, INDC(NDS)-0833, 2021).", "The gradient at Pd is what is left of large parts that cancel. In our repeats of gradients over 0.3 × 10²¹ V/m² that passed our other checks, our DFT code's and VASP's sizes differed by over a quarter at 3 of 36 sites of Pd and 12 of 55 of Pt."], "caution": "Some of these results are doubtful; see the notes after them.", "structure": {"cell": {"a": 4.424, "c": 5.97}, "sites": [["Sc", "1a", 0, 0, 0], ["Zr", "1b", 0, 0, 0.5], ["Pd", "2d", "1/3", "2/3", 0.2503], ["Zn", "2d", "1/3", "2/3", 0.7515]], "relaxed_in": "r²SCAN", "starting_structure": "a calculated one from the Alexandria database"}, "values": {"sites": {"Sc": {"Vzz_1e21_V_per_m2": 1.05, "asymmetry": 0.0, "Vzz_axis": "along c (towards a neighbouring Zr)", "isotope": "45Sc", "quadrupole_coupling_size_MHz": 5.58, "highest_NQR_line_MHz": 1.2}, "Zr": {"Vzz_1e21_V_per_m2": 3.53, "asymmetry": 0.0, "isotope": "91Zr", "quadrupole_coupling_size_MHz": 15.0, "highest_NQR_line_MHz": 4.5}, "Pd": {"Vzz_1e21_V_per_m2": 12.3, "asymmetry": 0.0, "isotope": "105Pd", "quadrupole_coupling_size_MHz": 196, "highest_NQR_line_MHz": 58.9}, "Zn": {"Vzz_1e21_V_per_m2": 8.29, "asymmetry": 0.0, "isotope": "67Zn", "quadrupole_coupling_size_MHz": 24.4, "highest_NQR_line_MHz": 7.33}}}, "ground_state": {"method": "r²SCAN", "program": "our DFT code", "energy_above_hull_meV_per_atom": 58, "magnetic_order": "none"}, "notes_on_the_results": {"notes": ["At Zr, Pd and Zn, a coarser mesh of k-points may change the gradient by up to a quarter, or by 0.04 × 10²¹ V/m² where it is small."]}, "run_times": {"this_property": ["Our DFT code, r²SCAN single point with electric field gradients (6 atoms, 4,500 k-points): 13 s on 16 vCPUs (AMD EPYC).", "Our DFT code, r²SCAN single point with electric field gradients (6 atoms, 2,304 k-points): 28 s on 4 vCPUs (AMD EPYC).", "Together these used 5.3 vCPU-minutes."]}}